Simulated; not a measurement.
{"formula": "SrCr2O4", "space_group": "P2_1/m", "property": "orbital make-up of the electronic states", "method": {"name": "r²SCAN+U (U = 1 eV on Cr), with Löwdin's projections of the states", "program": "our DFT code", "known_error": "In our tests on eleven compounds of Cr to Ni, VASP's U, which acts on other orbitals than our DFT code's, gave the d states 1 to 9 points more of the valence edge, in one made the lowest empty state another band's, and moved the d states' centre up by up to 0.4 eV and the anion's p down by up to 0.6 in the five where those were compared, while another choice of orbitals often changes a share by 10 to 60% of itself."}, "notes": ["Our DFT code projects the states on free atoms' orbitals, made orthogonal by Löwdin's method, and our own script averages over energy, so counts and shares are approximate.", "A shell's centre is the mean energy of the middle 80% of its filled states, over all its element's atoms, and its marks are the means around their 10% and 90% points. Its count includes its share of the bonds, so a formally empty shell has one too.", "What a shell has below the lowest energy that is counted, as in the 2s bands of N, O and F, is left out, so its count can be short.", "Energies are from the valence-band top, and states are counted down to −12 eV. A shell may have gaps between its marks, so its centre is a mean and needn't be a level. Weight in a distant band can pull a mark far out, and the centre too.", "The U lowers the filled states of the shell that it acts on and raises the empty ones, so these figures depend on its size.", "The shares of the highest filled and the lowest empty state are means over any states that are degenerate with them. Those within 0.3 eV can differ, since a flatter band nearby can outweigh that state.", "The rest of the states lies in shells that aren't named, such as most elements' outer s, or in no orbital, as between the atoms. Most metals' empty p shells aren't projected on, so their neighbours' counts and shares take in part of that weight.", "The empty d shell of Sr is projected on for the shares, and not for the counts.", "The d shell of Sr is wide enough to take in part of the neighbours' states, so its weight in the filled states can be too high.", "The remaining notes are on the crystal's structure and ground state.", "In our tests on oxides, the gap in r²SCAN with a U missed measured ones by 0.5 eV on average, and was about as often too wide as too narrow.", "r²SCAN+U can choose the wrong magnetic order, or give one to a crystal that really has none."], "structure": {"cell": {"a": 5.809, "b": 3.977, "c": 7.446, "beta": 101.38}, "sites": [["Sr", "2e", 0.2305, 0.25, 0.4267], ["Cr", "2e", 0.348, 0.25, 0.8765], ["Cr", "2e", 0.8457, 0.25, 0.8898], ["O", "2e", 0.0414, 0.25, 0.6984], ["O", "2e", 0.1478, 0.25, 0.0731], ["O", "2e", 0.5585, 0.25, 0.6967], ["O", "2e", 0.6421, 0.25, 0.074]], "relaxed_in": "r²SCAN+U (U = 1 eV on Cr)", "starting_structure": "a calculated one from the Open Quantum Materials Database"}, "values": {"filled_shells": {"Cr 3d": {"electrons_per_atom": 4.1, "centre_eV": -2.28, "lower_mark_eV": -5.3, "upper_mark_eV": -0.3}, "O 2p": {"electrons_per_atom": 5.1, "centre_eV": -3.32, "lower_mark_eV": -5.5, "upper_mark_eV": -1.2}}, "shares_within_0.3_eV_of_the_valence_band_top_percent": {"Cr 3d": 59, "O 2p": 37, "Sr 4d": 1, "the rest": 3}, "shares_within_0.3_eV_of_the_conduction_band_bottom_percent": {"Cr 3d": 79, "O 2p": 8, "Sr 4d": 1, "the rest": 12}, "shares_of_the_highest_filled_state_percent": {"Cr 3d": 58, "O 2p": 37, "Sr 4d": 1, "the rest": 4}, "shares_of_the_lowest_empty_state_percent": {"Cr 3d": 82, "O 2p": 7, "Sr 4d": 1, "the rest": 11}}, "ground_state": {"method": "r²SCAN+U", "program": "our DFT code", "energy_above_hull_meV_per_atom": 12, "magnetic_order": "antiferromagnetic"}, "notes_on_the_results": {"notes": ["The remaining notes are on the crystal's structure and ground state.", "The crystal lies 12 meV per atom above another structure of this formula, a measured one (COD 2002205) in space group Pmmn."]}, "run_times": {"this_property": ["Our DFT code, r²SCAN+U single point with density of states, 2 runs (14 atoms, 140 k-points, 1,120-point k-mesh for the density of states, spin-polarised): 99 s to 2.5 min each on 16 vCPUs (AMD EPYC).", "Of these, the runs added for the analysis of the shells (methods run: r²SCAN+U) used 26 vCPU-minutes.", "Of these, the runs added for the analysis of the band edges (methods run: r²SCAN+U) used 40 vCPU-minutes.", "A calculation may also rest on runs that weren't added for it."]}}